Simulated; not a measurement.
{"formula": "AgSbTe2", "space_group": "R-3m", "property": "phonon-limited electrical resistivity", "method": {"name": "An attempt at harmonic phonons and their coupling to the electrons by linear response in PBEsol, with spin–orbit coupling, and then at the Boltzmann equation, whose result our own script scales to the converged plasma energy", "program": "dft"}, "notes": ["The second relaxation and the linear response have no dispersion forces.", "The second relaxation has no spin–orbit coupling.", "It's in PBEsol since we don't run r²SCAN's linear response with spin–orbit coupling.", "The remaining notes are on the crystal's structure and ground state.", "r²SCAN+rVV10 puts Cu's and Ag's filled d levels too high, so such a compound's gap is typically 0.6 to 1.1 eV too narrow, and can close."], "caution": "Some of these results are doubtful; see the notes after them.", "values": {"resistivity_300K_microohm_cm": null}, "structure": {"cell": {"a": 4.314, "c": 20.698}, "sites": [["Ag", "3a", 0, 0, 0], ["Sb", "3b", 0, 0, 0.5], ["Te", "6c", 0, 0, 0.2541]], "relaxed_in": "r²SCAN+rVV10", "starting_structure": "a calculated one from the Materials Project"}, "ground_state": {"method": "r²SCAN+rVV10", "program": "dft", "energy_above_hull_meV_per_atom": 11, "magnetic_order": "none"}, "notes_on_the_results": {"notes": ["No value is given. Its phonons are real at the calculated wavevectors but come out imaginary between them, as they do in a crystal that is nearly unstable, or on a mesh that is too coarse. There were 4 runs, in which the phonons' mesh, the k-points and the Fermi surface's mesh stood for supercells of the following widths. At 12, 36 and 96 Å, some phonons came out imaginary between the calculated wavevectors, and λ was 0.43. At 14, 28 and 113 Å, some phonons came out imaginary between the calculated wavevectors, and λ was 0.55. At 17, 34 and 101 Å, some phonons came out imaginary between the calculated wavevectors, and λ was 0.67. At 19, 37 and 112 Å, some phonons came out imaginary between the calculated wavevectors, and λ was 0.61. No larger mesh was tried, by our limits on a calculation's memory and time.", "The run's numbers follow all the same. They may be far off.", "The DFT code relaxed the crystal again in PBEsol, where its volume is 3.1% smaller. Linear response gave its harmonic phonons and their coupling to the electrons, with spin–orbit coupling, on a mesh that stands for a supercell 19 Å wide. The electrons' smearing of 0.4 eV, with which the phonons were calculated, can hide a weak charge-density wave. For the sums over the Fermi surface, the phonons and their coupling were interpolated onto a much denser mesh.", "By the Boltzmann equation, phonons give a perfect crystal 52.1 μΩ cm at 300 K, as the inverse of its mean conductivity. It is 52.1 in the plane of a and b, and 52.1 along c.", "Carriers, in PBEsol: a plasma energy of 3.86 eV, 0.33 states per eV per atom at the Fermi level, and a root mean square speed of 0.68 × 10⁶ m/s. The plasma energy is a root mean square over directions. It is 3.82 in the plane of a and b, and 3.93 along c. The density of states is averaged over much less than 0.1 eV, and a mean over that range differs from it.", "Scattering: λ = 0.61, and λ_tr = 0.70 with each collision counted by how much it turns the current. Half of λ_tr comes from phonons under 7.0 meV. The lifetime, by Drude's formula, is 6.31 fs.", "In μΩ cm, the resistivity is 1207 λ_tr over the square of the plasma energy in eV, times 0.99 for how fully 300 K excites the phonons, and times 0.92 for the rest: the current favours the states that scatter least, and the bands change within kT of the Fermi level. With only the temperature and the phonons' excitation changed, as in Ziman's formula, it rises by 0.340% per K at 300 K, and falls to 11.8 μΩ cm at 77 K, where that formula errs high. Half of the resistivity at 77 K comes from phonons under 6.7 meV.", "The mean free path, weighted by the current, is 4.86 nm. A square wire 8 nm wide along a, the best of three directions at right angles, would have 82.7 μΩ cm, if its walls scatter every electron diffusely. Wires in other directions may differ: in our two tests on cubic metals, they gave up to 7% more in NiAl, and about twice as much in ReO₃.", "By Drude's formula, the resistivity is scaled from the plasma energy on the Fermi surface's mesh to the converged one. The mean free path isn't scaled, and its change with the mesh isn't given. With an eighth of the points on the mesh for the Fermi surface, the resistivity comes out 2% lower, and changes by up to 2% along single directions, and the wire's differs by 1%. The full mesh's density of states is within 3% of the converged one. These numbers are from the run at 19, 37 and 112 Å. The usual correction of the interpolated phonons, from a finer mesh of k-points, couldn't be had, so they are interpolated plainly, which can put λ a fifth or more off."], "on_the_method": {"known_error": "In our tests on 16 heavy metals it gave 0.6 to 1.3 times the measured resistivities, and typically 0.85 times. Those runs had passed the checks that this one failed."}}, "run_times": {"this_property": ["PBEsol single point (4 atoms, 108 k-points): 5 s on 4 vCPUs (AMD EPYC).", "PBEsol relaxation (4 atoms, 392 k-points, 5 steps): 10 s on 4 vCPUs (AMD EPYC).", "PBEsol relaxation (4 atoms, 2,048 k-points, 5 steps): 11 s on 16 vCPUs (AMD EPYC).", "PBEsol+SOC DFPT electron–phonon coupling with its ground state, Boltzmann resistivity and Eliashberg equations, 4 runs (4 atoms): from 7.9 min (256 k-points, 32-point q-mesh, 6,912-point fine k- and q-mesh) to 79 min (200 k-points, 25-point q-mesh, 12,800-point fine k- and q-mesh) on 60 vCPUs (Intel Xeon), summing to 2.1 h.", "Together these used 124 vCPU-hours."]}}